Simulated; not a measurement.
{"formula": "C3H14N2O11S2U", "space_group": "P-1", "property": "spin–orbit splittings at the band edges", "method": {"name": "r²SCAN with spin–orbit coupling", "program": "dft", "known_error": "In our tests on 11 semiconductors with no atom heavier than tellurium, r²SCAN's split-off energies were typically 5% under the measured ones (in Carrier and Wei, arXiv:cond-mat/0403409), while its gaps are usually too narrow, and its spin splittings have had only one test against measurement (Sakano et al., arXiv:1205.3005)."}, "notes": ["The bands, and so the gap, were made self-consistent with spin–orbit coupling, with no atom moved.", "The crystal has an inversion, which with time reversal keeps every level twofold, so no band's spins are split.", "Coordinates of k are in the reciprocal axes of the conventional cell.", "The remaining notes are on the crystal's structure and ground state.", "Where empty 5f levels set the gap, that in r²SCAN+rVV10 can be far narrower than a hybrid functional's, and we haven't tested it against measurement.", "With spin–orbit coupling a gap in r²SCAN+rVV10 is usually too narrow, so it needn't be nearer the real one than the gap without."], "values": {"r²SCAN_gap_without_the_coupling_eV": 2.66, "r²SCAN_gap_with_the_coupling_eV": 2.36, "valence_top_at": "zone-boundary point k = (0.5, 0, 0)", "conduction_bottom_at": "Γ", "valence_spin_splitting_meV": 0, "valence_spin_splitting_coefficient_α_eV_Å": 0, "conduction_spin_splitting_meV": 0, "conduction_spin_splitting_coefficient_α_eV_Å": 0}, "structure": {"cell": {"a": 7.299, "b": 7.277, "c": 11.662, "alpha": 92.9, "beta": 106.6, "gamma": 93.25}, "sites": [["N", "2i", 0.0993, 0.2165, 0.4087], ["N", "2i", 0.1106, 0.6986, 0.9171], ["H", "2i", 0.0225, 0.4361, 0.6535], ["H", "2i", 0.0241, 0.8029, 0.5651], ["H", "2i", 0.0141, 0.0582, 0.2451], ["H", "2i", -0.0187, 0.6722, 0.9354], ["H", "2i", 0.1241, 0.5676, 0.2493], ["H", "2i", 0.1172, 0.3754, 0.8006], ["H", "2i", 0.158, 0.8351, 0.9465], ["H", "2i", 0.1716, 0.3404, 0.4469], ["H", "2i", 0.1809, 0.1103, 0.4447], ["H", "2i", 0.208, 0.6138, 0.9647], ["H", "2i", 0.1995, 0.2338, 0.259], ["H", "2i", 0.223, 0.7042, 0.7719], ["H", "2i", 0.4334, 0.507, 0.6664], ["H", "2i", 0.4428, 0.4663, 0.1928], ["U", "2i", 0.4898, 0.122, 0.7534], ["C", "2i", 0.0207, 0.4667, 0.7456], ["C", "2i", 0.0626, 0.2011, 0.2761], ["C", "2i", 0.0836, 0.6671, 0.7849], ["O", "2i", 0.1868, 0.0734, 0.9576], ["O", "2i", 0.1947, 0.8655, 0.4743], ["O", "2i", 0.2364, 0.0922, 0.6943], ["O", "2i", 0.2575, 0.8425, 0.1863], ["O", "2i", 0.2763, 0.3716, 0.0654], ["O", "2i", 0.3161, 0.5689, 0.5247], ["O", "2i", 0.4595, 0.2629, 0.9359], ["O", "2i", 0.4863, 0.125, 0.1203], ["O", "2i", 0.4888, 0.7851, 0.4329], ["O", "2i", 0.4662, 0.452, 0.7443], ["O", "2i", 0.4896, 0.8423, 0.6361], ["S", "2i", 0.3466, 0.2048, 0.0181], ["S", "2i", 0.3669, 0.7647, 0.5152]], "relaxed_in": "r²SCAN+rVV10", "starting_structure": "a measured one from the Crystallography Open Database"}, "ground_state": {"method": "r²SCAN+rVV10", "program": "dft", "energy_above_hull_meV_per_atom": 71, "magnetic_order": "none"}, "notes_on_the_results": {"notes": ["Without the coupling, the conduction edge at the zone-boundary point k = (0.5, 0, 0) has three levels within 28 meV. With it, the second pair of levels there lies 59 meV higher than the first, and the third 95 meV higher. The closest fit to one threefold level has a split-off energy of 74 meV. That doesn't count as a value, since they may be unrelated f levels of U.", "Without the coupling, the valence edge isn't a threefold level that lies clear of the other bands, so it gets no split-off energy."]}, "run_times": {"this_property": ["r²SCAN single point, 2 runs (66 atoms): 13 s (24 k-points) and 30 s (75 k-points) on 16 vCPUs (AMD EPYC).", "r²SCAN single point with band energies, 2 runs (66 atoms, 24 k-points): 17 s (bands at 24 k-points) and 40 s (bands at 94 k-points) on 16 vCPUs (AMD EPYC).", "r²SCAN+SOC single point with band energies (66 atoms, 24 k-points, with a search for the band edges over many further k-points): 41 s on 16 vCPUs (AMD EPYC).", "Together these used 38 vCPU-minutes."]}}